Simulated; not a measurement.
{"formula": "RuGa3", "space_group": "P4_2/mnm", "property": "doping limits", "method": {"name": "r²SCAN supercells of the charged native defects, at one k-point, corrected for their size, and set against HSE06's band edges", "program": "VASP 6.6.1, with our DFT code for the band edges and the permittivity, and pydefect 0.10.1 for the correction", "known_error": "Where two crystals' limits differed by 0.75 eV or more, the one with the lower value had reached the higher measured carrier density in 26 of 26 p-type pairs, mostly against three oxides, and 36 of 47 n-type ones, and in wide gaps the limits can be too hopeful by 0.7 eV or more."}, "notes": ["The limits are from vacancies of Ru and Ga; interstitial Ru and Ga; the antisites Ru on Ga and Ga on Ru. Net charges are in brackets, with any spin. The elements' usual charges are no guide here, so each is taken with its electrons paired at growing charges of both signs, up to one that is too great for it, and beyond 4 only as far as its ions' full charges lead. Unpaired electrons are tried where one of those states has a level for them. A listed state needn't be the defect's stable one anywhere in the gap, and at a high charge may include carriers that the host traps beside it. A defect that rebuilds its bonds in a way that wasn't calculated may cost less, which would make a limit too hopeful. The supercell has 64 atoms, and its images lie 11.3 Å apart. There, at one mean-value k-point, away from Γ, VASP relaxed 80 defect structures with PBEsol, and then, with r²SCAN, each defect's best at each charge that it held. A relaxation stops, often at its first step in the second functional, once it is predicted to gain under 4 meV more in the first or 8 meV in the second, and that gain is counted. One that runs out of steps may have up to 50 meV left. The size correction (after Kumagai and Oba) uses a static permittivity of 31 to 40 by axis.", "A limit is the Fermi level at which the first of these native defects costs nothing, and says nothing of whether a dopant dissolves or is shallow.", "The remaining notes are on the crystal's structure and ground state.", "In an intermetallic compound, boride, carbide or silicide of a transition metal, the gap in r²SCAN can be too wide as well as too narrow."], "structure": {"cell": {"a": 6.461, "c": 6.727}, "sites": [["Ru", "4f", 0.1598, 0.1598, 0], ["Ga", "4c", 0, 0.5, 0], ["Ga", "8j", 0.3455, 0.3455, 0.2655]], "relaxed_in": "r²SCAN", "starting_structure": "a measured one from the Crystallography Open Database"}, "values": {"host_band_gap_eV": 0.8, "p_type_limit_above_valence_band_eV": -0.5, "n_type_limit_below_conduction_band_eV": -0.58, "growth_for_these_limits": "the best for each doping"}, "ground_state": {"method": "r²SCAN", "program": "our DFT code", "energy_above_hull_meV_per_atom": 0, "magnetic_order": "none"}, "notes_on_the_results": {"notes": ["Aligned by the mean electrostatic potential, HSE06's valence-band top lies 0.12 eV below r²SCAN's, and its conduction-band bottom 0.09 eV above r²SCAN's, whose gap is 0.59 eV with the supercell's settings. The chemical potentials are bounded by the crystal's competing phases, calculated in our DFT code with r²SCAN at 0 K. Any lower form of its own formula is ignored.", "p-type limit: −0.50 eV, counted from the valence-band top into the gap, and so inside the band. Only with the Fermi level there would interstitial Ru (2+) and interstitial Ga (3+) cost nothing. This is in the growth that favours p-type doping most, with chemical potentials, counted from the elements at 0 K, of −0.86 eV for Ru and −0.24 eV for Ga.", "In that growth, with the Fermi level at the valence-band top, the formation energies, in the order in which the donors would pin it, are 1.00 eV for interstitial Ru (2+), 1.51 eV for interstitial Ga (3+), 1.29 eV for interstitial Ga (2+, spin 1/2), 2.40 eV for Ga on Ru (3+), 1.05 eV for interstitial Ga (+), 2.55 eV for Ga on Ru (2+, spin 1/2), 1.31 eV for interstitial Ru (+, spin 1/2), 2.69 eV for the Ru vacancy (2+), 4.10 eV for Ru on Ga (3+), 3.70 eV for Ru on Ga (2+, spin 1/2), 2.18 eV for the Ga vacancy (+), 2.42 eV for Ga on Ru (+), 2.62 eV for the Ru vacancy (+, spin 1/2) and 3.48 eV for Ru on Ga (+, spin 1). Where a defect costs more at a greater charge, by these energies it never takes that charge with the Fermi level in the gap. Interstitial Ru (2+) has 8 Ga at 2.52 to 2.73 Å.", "n-type limit: −0.58 eV, counted from the conduction-band bottom into the gap, and so inside the band. Only with the Fermi level there would the Ru vacancy (2−) and the Ga vacancy (3−) cost nothing. This is in the growth that favours n-type doping most, with chemical potentials, counted from the elements at 0 K, of −1.55 eV for Ru and −0.02 eV for Ga.", "In that growth, with the Fermi level at the conduction-band bottom, the formation energies, in the order in which the acceptors would pin it, are 1.16 eV for the Ru vacancy (2−), 1.73 eV for the Ga vacancy (3−), 3.85 eV for Ru on Ga (4−, spin 1/2), 1.93 eV for the Ga vacancy (2−, spin 1/2), 2.02 eV for interstitial Ru (2−), 3.52 eV for Ru on Ga (3−, spin 1), 1.30 eV for interstitial Ga (−), 3.55 eV for Ru on Ga (2−, spin 1/2), 2.19 eV for interstitial Ru (−, spin 1/2), 2.20 eV for the Ga vacancy (−), 2.65 eV for Ga on Ru (−) and 3.82 eV for Ru on Ga (−). Where a defect costs more at a greater charge, by these energies it never takes that charge with the Fermi level in the gap. Around the Ru vacancy (2−), its 8 nearest Ga (at first 2.43 to 2.57 Å away) move by up to 0.2 Å inwards, and its nearest Ru (at first 2.92 Å away) moves about 0.05 Å outwards.", "The Ru vacancy (4+), the Ru vacancy (3+), the Ga vacancy (3+), the Ga vacancy (2+), interstitial Ru (4+) and interstitial Ru (3+) are left out, since each doesn't hold that charge here, and takes electrons from the valence band or from distant atoms. The Ru vacancy (4−), the Ru vacancy (3−), interstitial Ru (4−), interstitial Ru (3−), interstitial Ga (3−), interstitial Ga (2−), Ga on Ru (3−) and Ga on Ru (2−) are left out, since each doesn't hold that charge here, and gives electrons to the conduction band or to distant atoms. Whether a defect holds a charge was tested only in PBEsol or r²SCAN, so a state that is left out might be held with the Fermi level between r²SCAN's band edge and HSE06's. Both limits lie beyond r²SCAN's own band edges, so such a state could pin the Fermi level sooner. A hole or an electron in a wide orbital that is made of a band's own states is taken to move with that band's edge from r²SCAN to HSE06. The formation energies above include that change, which is 0.24 eV for the Ru vacancy (2+), 0.12 eV for the Ru vacancy (+, spin 1/2), 0.24 eV for interstitial Ga (3+), 0.12 eV for interstitial Ga (2+, spin 1/2), 0.12 eV for Ru on Ga (+, spin 1), 0.48 eV for Ru on Ga (3+), 0.24 eV for Ru on Ga (2+, spin 1/2), 0.12 eV for Ga on Ru (2+, spin 1/2), 0.18 eV for interstitial Ga (−), 0.09 eV for Ru on Ga (4−, spin 1/2) and 0.18 eV for Ga on Ru (−)."]}, "run_times": {"this_property": ["Our DFT code, r²SCAN single point (16 atoms, 36 k-points): 17 s on 4 vCPUs (Intel Xeon).", "Our DFT code, HSE06 single point with band energies (16 atoms, 54 k-points, bands at 5 k-points): 3.5 min on 16 vCPUs (Intel Xeon).", "Our DFT code, r²SCAN single point with band energies (16 atoms, 5×5×5 k-mesh, bands at 4 k-points): 21 s on 4 vCPUs (Intel Xeon Platinum 8259CL).", "Our DFT code, r²SCAN DFPT Γ-point phonons, permittivity and Born charges with their ground state (16 atoms, 5×5×5 k-mesh, further k-points of its own for the field's response): 2.9 min on 16 vCPUs (AMD EPYC).", "pydefect, finite-size charge corrections, 110 runs: 2 to 3 s each on 4 vCPUs (AMD EPYC), summing to 4.7 min.", "Its runs, timed or not, include those on the perfect crystal, and any on an element, but not those behind its hull of competing phases."]}}